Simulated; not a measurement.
{"formula": "Fe4Pd5Cu", "space_group": "P4/mmm", "property": "electric field gradients and quadrupole couplings", "method": {"name": "r²SCAN", "program": "our DFT code", "known_error": "In our tests on 74 crystals, none a known magnet or with a U, 83 quadrupole couplings lay typically 10% from the measured ones, but small ones can be far off, and in four salts with nearly degenerate d orbitals Fe's Mössbauer splittings were mostly 1.6 to 3 times too large."}, "notes": ["The gradients are for atoms at rest. Vzz is the tensor's principal value of largest size. A coupling is the size of eQVzz/h, for the isotope's tabulated quadrupole moment Q (Stone, IAEA, INDC(NDS)-0833, 2021). A site's number counts its element's sites in the structure's order.", "The gradients are those of the magnetic state, whose order, uneven filling of the orbitals or slight distortion can give a site a gradient or an asymmetry that the structure's symmetry forbids. Where it makes a site's atoms differ, the largest is given. An NQR line leaves out the hyperfine field of that order, which would split it.", "The remaining notes are on the crystal's structure and ground state.", "r²SCAN puts the magnetic metals Cr, Fe and Co too low in energy beside many of their compounds, so one that has been made can seem unstable, most of all where that element is among its competing phases.", "r²SCAN can give a metal moments that are too large, or that the real one lacks, and can choose the wrong order."], "caution": "Some of these results are doubtful; see the notes after them.", "structure": {"cell": {"a": 2.726, "c": 18.346}, "sites": [["Fe", "2g", 0, 0, 0.1011], ["Fe", "2g", 0, 0, 0.3033], ["Pd", "1c", 0.5, 0.5, 0], ["Pd", "2h", 0.5, 0.5, 0.2021], ["Pd", "2h", 0.5, 0.5, 0.4019], ["Cu", "1b", 0, 0, 0.5]], "relaxed_in": "r²SCAN", "starting_structure": "a calculated one from the Alexandria database"}, "values": {"sites": {"Fe1": {"Vzz_1e21_V_per_m2": 3.58, "asymmetry": 0.0}, "Fe2": {"Vzz_1e21_V_per_m2": 3.02, "asymmetry": 0.0}, "Pd1": {"Vzz_1e21_V_per_m2": 2.73, "asymmetry": 0.0, "isotope": "105Pd", "quadrupole_coupling_size_MHz": 43.6, "highest_NQR_line_MHz": 13.1}, "Pd2": {"Vzz_1e21_V_per_m2": 2.21, "asymmetry": 0.0, "isotope": "105Pd", "quadrupole_coupling_size_MHz": 35.3, "highest_NQR_line_MHz": 10.6}, "Pd3": {"Vzz_1e21_V_per_m2": 4.55, "asymmetry": 0.0, "isotope": "105Pd", "quadrupole_coupling_size_MHz": 72.6, "highest_NQR_line_MHz": 21.8}, "Cu": {"Vzz_1e21_V_per_m2": -0.65, "asymmetry": 0.0, "Vzz_axis": "along c", "isotope": "63Cu", "quadrupole_coupling_size_MHz": 3.43, "highest_NQR_line_MHz": 1.72}}}, "ground_state": {"method": "r²SCAN", "program": "our DFT code", "energy_above_hull_meV_per_atom": 20, "magnetic_order": "ferromagnetic"}, "notes_on_the_results": {"notes": ["By Löwdin's projections, Cu's d orbitals hold 9.78 electrons, and dxy + dx²−y² − (dxz + dyz)/2 − dz² is 0.00, with z along the axis of Vzz. These counts move charge from anions to cations, so they compare only between sites with like neighbours, and to about 0.03 electron. A positive imbalance makes Vzz more positive, but uneven p orbitals, which aren't counted, often outweigh it.", "The gradient at Pd1, Pd2 and Pd3 is what is left of large parts that cancel. In our repeats of gradients over 0.3 × 10²¹ V/m² that passed our other checks, our DFT code's and VASP's sizes differed by over a quarter at 3 of 36 sites of Pd and 12 of 55 of Pt.", "At Fe1, Fe2, Pd1, Pd2 and Pd3, a coarser mesh of k-points may change the gradient by up to a quarter, or by 0.04 × 10²¹ V/m² where it is small."]}, "run_times": {"this_property": ["Our DFT code, r²SCAN single point with electric field gradients, 2 runs (10 atoms, spin-polarised): 60 s (1,352 k-points) and 80 s (2,904 k-points) on 16 vCPUs (AMD EPYC).", "Our DFT code, r²SCAN single point (10 atoms, 676 k-points, spin-polarised): 27 s on 16 vCPUs (AMD EPYC).", "Together these used 45 vCPU-minutes."]}}